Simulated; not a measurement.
{"material": "amorphous C₅₁Si₃₂N₁₇ at 2.909 g/cm³", "family": "covalent amorphous films", "design": {"base": "C", "second": "Si", "second_percent": 32, "third": "N", "third_percent": 17, "fourth": null, "fourth_percent": 0, "packing": 100}, "nominal_atomic_percent": {"C": 51.0, "N": 17.0, "Si": 32.0}, "method": "One cell of this glass, which learned potentials quenched from the melt and DFT then relaxed. One cell's values scatter about the glass's. Springs hindered gas molecules from forming while it was hot, and where there is Si they also hinder any O from bonding to C or H. The density is an input. So fast a quench leaves far more dangling bonds than a real film has, and the composition may really crystallise or unmix. VASP then calculated the cells in r²SCAN+rVV10 at one k-point, without spin. A cell counts as relaxed if no force is over 0.15 eV/Å. A learned potential proposes how the ions follow a strain or a field, and directions in which it slides are pinned. That can leave one cell's modulus a fifth too high. The moduli are Voigt's averages, an upper bound. Neighbours are counted within 0.4 Å of the sum of their covalent radii but not across four-membered rings, and their means are over the atoms other than hydrogen. The mean bond length averages each kind of bond's median, and leaves out bonds to hydrogen. The formation energy is from the elements' crystals and molecules, whose runs had their own cutoff and k-meshes, with no correction. The electrons' responses are plain r²SCAN's. The spectrum is of independent electrons on a finer mesh, with the empty bands raised by HSE06's shift. The index is at 633 nm, from ε∞ in a finite field, with that spectrum's dispersion. A defect's absorption can pull a cell's index below √ε∞.", "check_against_measurements": {"summary": "Against measurements on deposited films, at their measured densities, this method's mean error, and its root-mean-square error in a change, were: Young's modulus 15% high and 31% (9 cases, and 4 with no value); index 31% high and 76% (10 cases, and 7 with no value); dielectric constant κ 4% low and 23% (13 cases, and 1 with no value). Over amorphous materials of all sorts, they were 1% high and 2% for 50 bond lengths, and 1% high and 13% for 53 coordination numbers. The index did no better than predicting no change. No formation energy or thermal conductivity was compared.", "properties": {"Young's modulus": {"bar": "missed, with an error in a change of 31%, against a bar of 22% and 143% for predicting no change", "least_change_taken_as_resolved": "37%"}, "dielectric constant κ": {"bar": "missed, with an error in a change of 23%, against a bar of 15% and 40% for predicting no change", "least_change_taken_as_resolved": "27%"}, "mean bond length": {"bar": "missed, with an error in a change of 2.7% among films, against a bar of 2% and 22% for predicting no change", "least_change_taken_as_resolved": "4%"}, "mean coordination number": {"bar": "missed, with an error in a change of 13% (15% among films), against a bar of 10% and 69% for predicting no change", "least_change_taken_as_resolved": "17%"}}, "failed": {"refractive index": "an error in a change of 76%, against a bar of 3.5% and 18% for predicting no change"}}, "atoms_in_the_cell": {"C": 49, "N": 16, "Si": 31}, "density_g_per_cm3": 2.909, "youngs_modulus_gpa": 308.645, "mean_coordination": 3.604, "mean_bond_length_angstrom": 1.751, "formation_energy_ev_per_atom": 0.069, "pressure_gpa": -1.622, "bulk_modulus_gpa": 186.319, "shear_modulus_gpa": 126.09, "hse06_gap_between_levels_at_gamma_ev": 0.196, "failures": ["It gave no response to a field. Its gap in r²SCAN is under 0.25 eV, which is too narrow for a finite field."], "structure_from_the_learned_potential": {"cubic_cell_side_angstrom": 9.868, "positions_angstrom": {"C": [[7.086, 2.416, 8.921], [0.041, 0.424, 3.726], [5.428, 5.616, 9.592], [0.147, 5.431, 5.414], [5.684, 6.753, 5.18], [7.376, 6.632, 2.226], [6.144, 8.989, 7.046], [7.935, 8.905, 4.41], [1.68, 7.091, 6.677], [6.121, 1.552, 5.085], [8.421, 4.062, 1.588], [4.012, 7.378, 8.58], [5.346, 4.389, 0.314], [4.866, 9.422, 7.554], [3.82, 8.207, 7.393], [3.033, 7.751, 6.364], [2.296, 5.66, 4.459], [9.43, 6.274, 4.411], [9.216, 3.24, 2.664], [1.572, 5.611, 5.806], [9.439, 6.172, 9.71], [8.544, 1.422, 5.34], [0.118, 1.459, 5.854], [0.38, 9.789, 2.508], [8.503, 0.498, 4.167], [5.815, 1.68, 3.769], [4.955, 0.061, 9.124], [1.891, 4.431, 6.914], [8.71, 5.281, 8.922], [4.98, 7.901, 1.456], [4.705, 6.196, 8.403], [6.599, 2.471, 2.866], [4.428, 3.366, 9.791], [9.74, 2.565, 8.647], [1.938, 4.927, 1.045], [0.225, 6.195, 3.155], [0.496, 7.097, 9.086], [9.17, 4.406, 5.919], [7.367, 2.138, 5.67], [2.374, 5.842, 1.988], [9.254, 9.27, 1.467], [3.167, 3.517, 9.295], [1.313, 6.535, 8.08], [1.774, 5.158, 8.24], [5.858, 9.084, 2.041], [2.261, 4.653, 9.482], [1.599, 5.884, 3.243], [5.026, 5.041, 2.989], [8.301, 0.594, 0.877]], "N": [[2.779, 2.46, 8.426], [6.652, 4.685, 7.05], [4.318, 4.265, 5.753], [2.538, 3.171, 3.472], [1.662, 1.864, 1.046], [8.152, 7.146, 6.84], [2.33, 8.909, 0.794], [7.155, 8.074, 9.579], [3.23, 1.689, 5.76], [4.776, 9.214, 4.751], [3.158, 0.534, 3.075], [0.668, 8.248, 6.22], [5.046, 2.333, 7.332], [8.646, 9.705, 7.91], [0.852, 1.145, 4.584], [1.233, 0.091, 8.604]], "Si": [[6.554, 5.756, 3.794], [1.367, 3.301, 2.099], [4.84, 0.216, 3.253], [3.4, 3.124, 6.793], [2.496, 1.643, 4.253], [1.421, 1.743, 9.192], [0.784, 8.739, 9.845], [8.072, 3.783, 4.335], [6.567, 9.586, 0.399], [8.429, 3.632, 9.621], [3.942, 7.584, 4.694], [5.236, 5.529, 6.558], [0.335, 9.733, 7.122], [8.982, 5.865, 1.67], [6.343, 6.9, 0.665], [6.659, 2.99, 7.208], [8.163, 5.472, 7.203], [8.481, 1.219, 8.968], [7.558, 8.37, 7.938], [9.043, 7.714, 5.442], [8.18, 1.669, 2.47], [3.891, 8.571, 0.132], [6.285, 8.498, 5.335], [4.732, 0.886, 6.176], [7.724, 8.391, 2.591], [3.655, 4.421, 4.148], [2.013, 0.336, 1.851], [4.062, 6.617, 2.466], [6.275, 3.977, 1.937], [5.232, 1.911, 9.028], [0.33, 3.177, 6.906]]}}, "structure_relaxed_by_dft": {"cubic_cell_side_angstrom": 9.868, "positions_angstrom": {"C": [[7.066, 2.425, 8.957], [0.034, 0.428, 3.741], [5.451, 5.637, 9.544], [0.295, 5.334, 5.418], [5.639, 6.714, 5.157], [7.383, 6.644, 2.23], [6.122, 8.864, 7.055], [7.937, 8.883, 4.414], [1.615, 7.416, 6.866], [6.143, 1.513, 5.081], [8.373, 4.083, 1.617], [4.004, 7.38, 8.571], [5.367, 4.414, 0.28], [4.896, 9.417, 7.558], [3.818, 8.21, 7.386], [2.975, 7.787, 6.375], [2.465, 5.757, 4.485], [9.49, 6.142, 4.404], [9.207, 3.314, 2.727], [1.664, 5.267, 5.626], [9.418, 6.172, 9.719], [8.516, 1.419, 5.365], [0.096, 1.467, 5.88], [0.379, 9.775, 2.533], [8.489, 0.509, 4.162], [5.787, 1.659, 3.767], [4.968, 0.051, 9.119], [1.936, 4.37, 6.871], [8.672, 5.283, 8.957], [5.009, 7.904, 1.437], [4.708, 6.205, 8.371], [6.479, 2.357, 2.734], [4.432, 3.408, 9.757], [9.722, 2.6, 8.682], [1.956, 4.928, 1.002], [0.346, 6.184, 3.115], [0.436, 7.095, 9.076], [9.197, 4.445, 6.045], [7.348, 1.995, 5.774], [2.433, 5.839, 1.923], [9.238, 9.278, 1.487], [3.17, 3.533, 9.265], [1.27, 6.594, 8.032], [1.814, 5.196, 8.183], [5.852, 9.092, 2.05], [2.263, 4.675, 9.418], [1.69, 5.937, 3.198], [5.002, 5.003, 2.93], [8.334, 0.623, 0.914]], "N": [[2.782, 2.441, 8.449], [6.662, 4.65, 7.039], [4.33, 4.209, 5.747], [2.505, 3.196, 3.495], [1.639, 1.89, 1.078], [8.163, 7.121, 6.842], [2.326, 8.915, 0.783], [7.18, 8.107, 9.593], [3.202, 1.643, 5.772], [4.72, 9.181, 4.768], [3.127, 0.54, 3.083], [0.629, 8.335, 6.292], [5.048, 2.295, 7.324], [8.566, 9.748, 7.901], [0.838, 1.152, 4.605], [1.162, 0.123, 8.631]], "Si": [[6.492, 5.744, 3.738], [1.34, 3.35, 2.106], [4.798, 0.192, 3.264], [3.424, 3.059, 6.799], [2.465, 1.648, 4.262], [1.402, 1.768, 9.227], [0.751, 8.74, 9.855], [8.396, 4.327, 4.291], [6.57, 9.632, 0.42], [8.392, 3.629, 9.664], [3.826, 7.454, 4.669], [5.246, 5.481, 6.536], [0.267, 9.833, 7.142], [8.998, 5.875, 1.676], [6.366, 6.904, 0.65], [6.67, 2.952, 7.221], [8.162, 5.451, 7.231], [8.465, 1.241, 9.008], [7.589, 8.342, 7.956], [9.055, 7.672, 5.427], [8.167, 1.696, 2.545], [3.899, 8.579, 0.131], [6.249, 8.467, 5.284], [4.713, 0.856, 6.123], [7.721, 8.407, 2.586], [3.7, 4.388, 4.129], [1.994, 0.34, 1.857], [4.083, 6.65, 2.432], [6.243, 3.921, 1.891], [5.21, 1.912, 9.039], [0.323, 3.15, 6.941]]}}, "run_times": ["melt and quenches on learned NEPs in LAMMPS, and an anneal on PET-MAD-S 1.6, 6 runs (96 to 104 atoms): 3,031 to 7,478 s each on 4 vCPUs (AMD EPYC, Intel Xeon).", "r²SCAN+rVV10 relaxation in VASP, 5 runs (96 to 104 atoms): 294 to 382 s each on 16 vCPUs (AMD EPYC, Intel Xeon).", "r²SCAN response to a field in VASP, 2 runs (96 to 104 atoms): 1,110 to 1,178 s each on 16 vCPUs (AMD EPYC, Intel Xeon).", "r²SCAN+rVV10 force constants in VASP, 2 runs (96 to 104 atoms): 561 to 647 s each on 16 vCPUs (AMD EPYC).", "r²SCAN+rVV10 elastic constants in VASP, 5 runs (96 to 104 atoms): 437 to 980 s each on 16 vCPUs (AMD EPYC, Intel Xeon).", "HSE06 levels in VASP, 3 runs (96 to 104 atoms): 82 to 200 s each on 16 vCPUs (AMD EPYC, Intel Xeon).", "r²SCAN optical spectrum in VASP, 3 runs (96 to 104 atoms): 276 to 413 s each on 16 vCPUs (AMD EPYC, Intel Xeon).", "r²SCAN response to a field in VASP, with no result: 51 s on 16 vCPUs (AMD EPYC)."]}